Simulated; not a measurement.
{"formula": "KI", "space_group": "Fm-3m", "property": "the optical frequencies, with the atoms that move in each", "method": {"name": "lattice dynamics at Γ, starting from the crystal as relaxed in optB88-vdW", "program": "VASP 6.6.1", "run_in": "optB88-vdW", "as_run": ["VASP calculated the vibrations at Γ from displacements in optB88-vdW, for the relaxed crystal."], "in_general": "The harmonic frequencies at the zone centre of the primitive cell are calculated in the ground state's own method and magnetic order, for a metal or an insulator. They leave out the longitudinal shift, anharmonicity and the rest of the zone, so they can't show that a crystal is stable. Against 15 or more crystals' measurements, r²SCAN's and HSE06's highest frequency was typically 2 or 3% off, more if soft. Our DFT code gives the force constants, or VASP the forces on displaced atoms, from which our own scripts take them. The scripts impose the crystal's symmetry and the acoustic sum rule, and find the modes."}, "notes": ["VASP calculated the vibrations at Γ from displacements in optB88-vdW, for the relaxed crystal."], "values": {"lowest_optical_vibration_at_Γ_in_cm⁻¹": 108, "highest_vibration_at_Γ_without_the_longitudinal_shift_in_cm⁻¹": 108}, "structure": {"cell": {"a": 7.017}, "sites": [["K", "4a", 0, 0, 0], ["I", "4b", 0.5, 0.5, 0.5]], "relaxed_in": "optB88-vdW", "starting_structure": "a measured one from the Crystallography Open Database"}, "notes_on_the_results": {"notes": ["Optical vibrations at Γ in cm⁻¹: 108 (×3). Its kinetic energy is 76% K and 24% I. In a polar crystal these are the transverse frequencies.", "Each element's frequency in cm⁻¹, if one of its atoms moved in every primitive cell, all in step, with the other atoms held, as a root mean square over sites and directions: K 94 and I 52. The root mean square of all the frequencies at Γ, with the three acoustic ones as zero, is 76 cm⁻¹."]}, "run_times": {"this_calculation": ["VASP, optB88-vdW forces in one displaced cell for Γ phonons, 2 runs (2 atoms, 5×5×5 k-mesh): 22 to 23 s each on 16 vCPUs (AMD EPYC)."]}}